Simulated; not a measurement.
{"formula": "CsAuSe3", "space_group": "C2/c", "property": "spin–orbit splittings at the band edges", "method": {"name": "r²SCAN with spin–orbit coupling", "program": "dft", "known_error": "In our tests on 11 semiconductors with no atom heavier than tellurium, r²SCAN's split-off energies were typically 5% under the measured ones (in Carrier and Wei, arXiv:cond-mat/0403409), while its gaps are usually too narrow, and its spin splittings have had only one test against measurement (Sakano et al., arXiv:1205.3005)."}, "notes": ["The bands, and so the gap, were made self-consistent with spin–orbit coupling, with no atom moved.", "The crystal has an inversion, which with time reversal keeps every level twofold, so no band's spins are split.", "Coordinates of k are in the reciprocal axes of the conventional cell.", "The remaining notes are on the crystal's structure and ground state.", "The gap in r²SCAN+rVV10 is typically 20 to 30% too narrow, by our tests."], "structure": {"cell": {"a": 6.519, "b": 13.524, "c": 7.576, "beta": 111.72}, "sites": [["Cs", "4e", 0, 0.1518, 0.25], ["Au", "4e", 0, 0.4259, 0.25], ["Se", "4e", 0, 0.8035, 0.25], ["Se", "8f", 0.2181, 0.4133, 0.0526]], "relaxed_in": "r²SCAN+rVV10", "starting_structure": "a measured one from the Crystallography Open Database"}, "values": {"r²SCAN_gap_without_the_coupling_eV": 1.26, "r²SCAN_gap_with_the_coupling_eV": 1.23, "valence_top_at": "near k = (0.42, 1, −0.37)", "conduction_bottom_at": "zone-boundary point k = (0, 1, 0)", "valence_spin_splitting_meV": 0, "valence_spin_splitting_coefficient_α_eV_Å": 0, "conduction_spin_splitting_meV": 0, "conduction_spin_splitting_coefficient_α_eV_Å": 0}, "ground_state": {"method": "r²SCAN+rVV10", "program": "dft", "energy_above_hull_meV_per_atom": 7, "magnetic_order": "none"}, "notes_on_the_results": {"notes": ["Without the coupling, neither edge is a threefold level that lies clear of the other bands, so no split-off energy is given."]}, "run_times": {"this_property": ["r²SCAN single point, 2 runs (10 atoms): 13 s (36 k-points) and 26 s (120 k-points) on 4 vCPUs (AMD EPYC).", "r²SCAN single point with band energies (10 atoms, 36 k-points, bands at 98 k-points): 10 s on 16 vCPUs (AMD EPYC).", "r²SCAN single point with band energies, 2 runs (10 atoms, 36 k-points): 21 s (bands at 28 k-points) and 21 s (bands at 30 k-points) on 4 vCPUs (AMD EPYC).", "r²SCAN+SOC single point with band energies (10 atoms, 36 k-points, with a search for the band edges over many further k-points): 17 s on 16 vCPUs (AMD EPYC).", "Together these used 13 vCPU-minutes."]}}